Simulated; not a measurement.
{"formula": "Ca2NCl", "space_group": "R-3m", "property": "infrared spectrum", "method": {"name": "r²SCAN, from the harmonic vibrations at Γ and the Born charges", "program": "our DFT code", "known_error": "In our tests of r²SCAN on 200 measured infrared and Raman lines of 41 crystals, half of the frequencies were within 1.6% and nine in ten within 7%, soft ones worst, but no intensity was compared with a measurement."}, "notes": ["By symmetry, the optical modes are A1g + Eg, seen in Raman spectra alone; and 2A2u + 2Eu, seen in infrared spectra alone.", "Only a few kinds of bond are examined in naming a mode's motion, so it may also stretch others.", "The lines are at their harmonic, transverse frequencies. Stability away from Γ wasn't calculated. Intensities are areas, averaged over directions and for a mole of the formula as it's written. A relative one has the largest as 100, and is null where symmetry forbids the line. Brackets give the direction of the field that is absorbed. Only the main shares of the kinetic energy are given.", "The remaining notes are on the crystal's structure and ground state.", "The gap in r²SCAN is typically 20 to 30% too narrow, by our tests."], "values": {"infrared_active_lines": 4, "strongest_line_cm-1": 318, "its_intensity_km_per_mol": 2006, "total_intensity_km_per_mol": 2761, "highest_polar_longitudinal_frequency_cm-1": 519, "lines": [{"frequency_cm-1": 132, "symmetry": "Eu (⊥ c)", "relative_intensity": 8, "raman_active": false, "kinetic_energy": "Cl 73%, Ca 25%"}, {"frequency_cm-1": 181, "symmetry": "Eg", "relative_intensity": null, "raman_active": true, "kinetic_energy": "Ca 100%"}, {"frequency_cm-1": 195, "symmetry": "A2u (∥ c)", "relative_intensity": 10, "raman_active": false, "kinetic_energy": "Cl 71%, Ca 29%"}, {"frequency_cm-1": 318, "symmetry": "Eu (⊥ c)", "relative_intensity": 100, "raman_active": false, "kinetic_energy": "N 87%", "motion": "stretches Ca–N"}, {"frequency_cm-1": 326, "symmetry": "A1g", "relative_intensity": null, "raman_active": true, "kinetic_energy": "Ca 100%"}, {"frequency_cm-1": 439, "symmetry": "A2u (∥ c)", "relative_intensity": 20, "raman_active": false, "kinetic_energy": "N 89%", "motion": "stretches Ca–N"}]}, "structure": {"cell": {"a": 3.647, "c": 19.728}, "sites": [["Ca", "6c", 0, 0, 0.2713], ["N", "3a", 0, 0, 0], ["Cl", "3b", 0, 0, 0.5]], "relaxed_in": "r²SCAN", "starting_structure": "a calculated one from the Materials Project"}, "ground_state": {"method": "r²SCAN", "program": "our DFT code", "energy_above_hull_meV_per_atom": 0, "magnetic_order": "none"}, "notes_on_the_results": {"notes": ["The Born charges, as means over directions and each element's atoms, are 2.18 for Ca, −2.97 for N and −1.38 for Cl. A line's dipole needn't follow from the mean Born charges, since their principal values run from −3.36 to −2.18 for N and from −1.74 to −1.21 for Cl.", "The remaining notes are on the crystal's structure and ground state.", "An estimate puts this formula's other structure higher. It rests on a stored DFT result in ABINIT's r²SCAN, shifted by a fit to the scale of our DFT code's r²SCAN. Only the shift depends on a structure that a learned potential relaxed."]}, "run_times": {"this_property": ["Our DFT code, r²SCAN DFPT Γ-point phonons, permittivity and Born charges with their ground state (4 atoms, 242 k-points, further k-points of its own for the field's response): 20 s on 4 vCPUs (AMD EPYC)."]}}